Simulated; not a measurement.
{"what": "The least recoil energy that knocks F off a surface, as in sputtering and in the ion step of plasma atomic layer etching", "surface": "Si(100)-(2×1), with one H on each dimer atom, then modified (added HF: 1 in the cell, or 0.8 per nm²)", "kick": "It's given to the F atom, along the outward normal.", "series": "Other records change the material, its ending, the modifier, its coverage, the kicked atoms or the angle.", "method": "Born–Oppenheimer molecular dynamics in plane-wave PAW DFT, with r²SCAN in VASP, a cutoff of 400 eV and no dipole correction. It has a shifted 2×2 mesh, Gaussian smearing of 0.08 eV, whose free energy it follows, and the PAW files F, H and Si.", "search": "The kicked atoms are given one common velocity, and the rest start still, at 0 K. Velocity Verlet moves them on VASP's forces, with no thermostat and a time step that keeps each move under about 0.1 Å. As bonds stretch, the electrons are solved again from spin-polarised starts, and a lower state is taken. A trial near the threshold then goes back to about where that state became the lower. The energy that it still gains is added to the outward motion of the kicked atoms and their ligands. A trial ends once the leading atom has turned back, or has come clear, with whatever it carries, by 2.5 Å more than the covalent radii's sum and at least 4 Å, or by 0.8 Å less once it's over the whole slab and pulled by under 0.2 eV/Å. One that does neither in 1.6 ps or 700 steps, or that nears the slab's next image, counts as not leaving. One that is clear counts as leaving if it has energy to spare. That is its kinetic energy along the normal, less the binding that remains and the numerical drift of the total energy, of which a hot molecule, or one with atoms that weren't kicked, is charged only its rise's share. The binding comes from the slab and the fragment calculated apart, each neutral and as it stands. Kicks are tried until one that takes it off and one that doesn't lie within 6%. That assumes that a stronger kick never does less, which can fail where the atom runs into others or can take them with it. Where that seemed likely, a weaker kick was tried too.", "limits": "This is one site and one direction, and counts only the first flight. What leaves is taken to be neutral, and the electrons stay in their lowest state that was found. Their total spin is free to change, which a real flight may be too quick for, and would then cost more. There are no vibrations, which would spread the threshold, and no spin–orbit coupling, which would lower it for a heavy open-shell atom. It isn't the ion energy at which sputtering begins, since an ion passes on only part of its energy, and that has to be turned outwards.", "check_against_measurements": "Three thresholds in r²SCAN were checked against electron-beam damage. A threshold's largest part is the energy to free an atom, which was checked by 24 elements' cohesive energies, without zero-point or spin–orbit terms. In r²SCAN those are a mean of 0.36 eV (6%) off, and the differences between elements 0.51 eV (25%), of which 94% have the right sign. The three thresholds meet the marks that were set beforehand, but those differences miss theirs, of 20%, so a comparison between elemental solids is rough. Its bonds to other elements weren't checked.", "slab": "FH₂₅Si₅₆, over 118 Å². The slab was cut from the bulk crystal, with 7 atomic layers and an H-capped back. The lowest 2 layers and their H are held. Of the surface before its modification: This is the flat monohydride, whereas a wafer that was last cleaned in HF is rougher and richer in H. The modified layer is the lowest, in r²SCAN+rVV10 in our DFT code, of those that learned potentials proposed after 3,986 trial structures. A plasma leaves a layer that is less ordered, and often thicker. Its lattice is r²SCAN+rVV10's, from our DFT code. Its free atoms were relaxed in r²SCAN in VASP, to a largest force of 0.04 eV/Å.", "threshold_in_r²SCAN": {"eV": 7.21, "between_eV": [6.948, 7.33], "found": "where the spare energy vanishes, by interpolation", "the_F_leaves_just_above_it_as": "F", "ratio_to_the_frozen_removal_energy": 1.21}, "the_kicked_atoms": {"about": "In r²SCAN, before the kick. Bonds are judged by distance, up to 1.25 times the covalent radii's sum, but none is counted between a compound's cations, and only one for an H on a non-metal. Bader's charges scatter by about 0.1 e between like atoms, and divide a bond between the host's own atoms unreliably.", "kicked_mass_Da": 19.0, "depth_of_the_F_under_the_highest_atom_Å": 0.0, "bonds_to_the_rest_Å": {"F–Si": [1.62]}, "Bader_charges_e": {"the_kicked_F": -0.86, "mean_of_the_atoms_that_hold_it": {"Si": 1.34}}, "the_slab's_gap_on_these_k_points_eV": 1.75}, "frozen_removal_energy": {"about": "The energy to take the kicked atoms far away with every atom frozen, theirs and the slab's, as single points on the r²SCAN structure. The slab and the free atoms are each neutral, and each the lowest that a few starting spins led to. The other methods start from r²SCAN's electronic states, and only rVV10 has long-range dispersion. Nothing relaxes, so it's more than a desorption energy.", "eV": {"r²SCAN": 5.96, "r²SCAN+rVV10": 6.0, "PBEsol": 6.33, "RPBE": 5.72, "HSE06": 5.86}, "the_methods": "agree that it costs energy", "spread_eV": 0.6, "spread_%_of_r²SCAN's": 10.1, "moments_in_r²SCAN_μB": {"free F": 1, "the slab that is left": 1.0}}, "trials_in_r²SCAN": [{"kick_eV": 6.948, "outcome": "F comes clear, but would fall back", "after_fs": 98, "steps_calculated": 72, "highest_rise_Å": 3.68, "kinetic_energy_along_the_normal_eV": 0.44, "binding_that_remains_eV": 0.89, "spare_eV": -0.46, "gained_by_changes_of_spin_state_eV": 0.03, "drift_of_the_total_energy_%_of_the_kick": 0.2}, {"kick_eV": 7.33, "outcome": "F leaves", "after_fs": 78, "steps_calculated": 57, "highest_rise_Å": 3.62, "kinetic_energy_along_the_normal_eV": 0.94, "binding_that_remains_eV": 0.71, "spare_eV": 0.21, "gained_by_changes_of_spin_state_eV": 0.04, "drift_of_the_total_energy_%_of_the_kick": 0.3}, {"kick_eV": 8.65, "outcome": "F leaves", "after_fs": 52, "steps_calculated": 39, "highest_rise_Å": 3.31, "kinetic_energy_along_the_normal_eV": 2.54, "binding_that_remains_eV": 0.67, "spare_eV": 1.83, "gained_by_changes_of_spin_state_eV": 0.06, "drift_of_the_total_energy_%_of_the_kick": 0.4}], "the_slowest_flight_that_left": {"about": "In r²SCAN, after the kick of 7.33 eV. The rise, the kinetic energy and the pull are along the normal, for the centre of mass of the kicked atoms with any ligands that hung on them, less any that have broken away. Their moment is that within the PAW spheres, which hold only part of it.", "columns": ["fs", "rise_Å", "kinetic_energy_eV", "the_cell's_potential_energy_eV", "pull_back_eV_per_Å", "moment_μB"], "rows": [[6.47, 0.54, 5.89, 1.4, 3.7, 0.0], [13.98, 1.06, 4.03, 3.0, 3.2, 0.0], [22.8, 1.57, 2.64, 4.17, 2.31, 0.0], [33.3, 2.06, 1.77, 4.98, 1.27, 0.39], [45.3, 2.53, 1.31, 5.54, 0.71, 0.47], [60.3, 3.05, 1.07, 5.79, 0.31, 0.5], [75.3, 3.53, 0.96, 5.86, 0.19, 0.51]], "hardest_pull_eV_per_Å": 3.71, "at_a_rise_of_Å": 0.62, "as_F_comes_clear": {"angle_from_the_normal_deg": 20, "kinetic_energy_of_its_sideways_motion_eV": 0.13, "kinetic_energy_of_the_slab_eV": 0.41, "largest_move_of_an_atom_of_the_slab_Å": 1.68}}, "least_energy_of_a_particle_that_could_give_the_kick": {"about": "By the kinematics of one elastic head-on collision, from the r²SCAN threshold. They hold only for one direct hit from behind the atom, as by an electron that has crossed a thin foil, and aren't thresholds for a plasma's ions.", "an_ion_eV": {"He": 12.5, "Ne": 7.22, "Ar": 8.25, "Kr": 12.0, "Xe": 16.3}, "an_electron_keV": 59.0}, "tests_of_the_method": {"The frozen removal energy in r²SCAN on a Γ-centred 3×3 mesh": {"eV": 5.96, "difference_eV": 0.0, "difference_%": 0.0}, "The whole search in r²SCAN in a cell of twice the area, which may have fewer k-points": {"eV": 7.13, "difference_eV": -0.08, "difference_%": -1.1, "between_eV": [7.005, 7.39]}}, "structure": {"about": "In Å, with atoms counted from 0.", "cell": [[10.872, 0.0, 0.0], [0.0, 10.872, 0.0], [0.0, 0.0, 24.4]], "symbols": ["Si", "Si", "Si", "Si", "Si", "Si", "Si", "Si", "Si", "Si", "Si", "Si", "Si", "Si", "Si", "Si", "H", "H", "H", "H", "H", "H", "H", "H", "H", "H", "H", "H", "H", "H", "H", "H", "Si", "Si", "Si", "Si", "Si", "Si", "Si", "Si", "Si", "Si", "Si", "Si", "Si", "Si", "Si", "Si", "Si", "Si", "Si", "Si", "Si", "Si", "Si", "Si", "Si", "Si", "Si", "Si", "Si", "Si", "Si", "Si", "Si", "Si", "Si", "Si", "Si", "Si", "Si", "Si", "H", "H", "H", "H", "H", "H", "H", "H", "F", "H"], "positions": [[5.436, 5.436, 2.928], [8.154, 8.154, 2.928], [5.436, 0.0, 2.928], [8.154, 2.718, 2.928], [0.0, 5.436, 2.928], [2.718, 8.154, 2.928], [0.0, 0.0, 2.928], [2.718, 2.718, 2.928], [9.513, 6.795, 4.287], [1.359, 9.513, 4.287], [9.513, 1.359, 4.287], [1.359, 4.077, 4.287], [4.077, 6.795, 4.287], [6.795, 9.513, 4.287], [4.077, 1.359, 4.287], [6.795, 4.077, 4.287], [4.63, 4.63, 2.006], [6.242, 6.242, 2.006], [7.348, 7.348, 2.006], [8.959, 8.959, 2.006], [4.632, 10.068, 2.0], [6.239, 0.804, 2.0], [7.35, 1.914, 2.0], [8.957, 3.522, 2.0], [0.804, 6.239, 2.0], [10.068, 4.632, 2.0], [3.522, 8.957, 2.0], [1.914, 7.35, 2.0], [0.806, 0.806, 2.006], [10.066, 10.066, 2.006], [1.912, 1.912, 2.006], [3.524, 3.524, 2.006], [8.169, 5.432, 5.643], [0.025, 8.129, 5.644], [8.128, 0.025, 5.644], [10.855, 2.723, 5.643], [2.696, 5.457, 5.641], [5.43, 8.17, 5.643], [2.721, 10.856, 5.643], [5.459, 2.695, 5.641], [1.362, 6.792, 7.081], [4.076, 9.513, 7.04], [1.332, 1.333, 6.961], [4.078, 4.076, 6.915], [6.82, 6.822, 6.961], [9.513, 9.513, 6.915], [6.792, 1.362, 7.084], [9.512, 4.078, 7.04], [-0.004, 5.406, 8.451], [2.749, 8.158, 8.45], [-0.044, -0.039, 8.298], [2.715, 2.714, 8.231], [5.441, 5.439, 8.231], [8.193, 8.198, 8.298], [5.406, -0.01, 8.452], [8.164, 2.748, 8.452], [4.159, 6.718, 9.719], [6.831, 9.469, 9.733], [3.998, 1.432, 9.717], [6.722, 4.157, 9.717], [9.458, 6.828, 9.728], [1.328, 9.567, 9.728], [9.557, 1.323, 9.734], [1.436, 3.996, 9.718], [3.231, 4.924, 10.93], [5.94, 7.65, 10.947], [2.215, 0.51, 10.952], [4.931, 3.224, 10.929], [7.644, 5.94, 10.953], [11.026, 8.001, 11.023], [8.05, 10.975, 11.06], [0.505, 2.214, 10.947], [0.143, 2.597, 12.342], [8.7, 10.325, 12.222], [5.557, 8.012, 12.342], [2.598, 0.142, 12.345], [7.065, 1.089, 11.591], [8.011, 5.557, 12.345], [12.02, 7.006, 11.513], [5.295, 2.859, 12.328], [10.382, 8.648, 12.358], [2.868, 5.287, 12.33]], "held_atoms": [0, 1, 2, 3, 4, 5, 6, 7, 8, 9, 10, 11, 12, 13, 14, 15, 16, 17, 18, 19, 20, 21, 22, 23, 24, 25, 26, 27, 28, 29, 30, 31], "kicked_atoms": [80], "direction_of_the_kick": [0, 0, 1], "moves_of_over_0.2_Å_by_the_end_of_the_trial_at_7.33_eV": {"Si 60": [0.1, 0.13, 0.32], "Si 61": [-0.13, -0.1, 0.33], "Si 69": [-0.26, 0.26, 0.45], "H 73": [0.37, -0.37, -0.3], "H 75": [0.06, 0.19, 0.06], "H 76": [0.3, -0.31, 0.46], "H 77": [-0.19, -0.06, 0.06], "H 78": [-0.76, 0.77, 1.28], "F 80": [0.58, -0.56, 3.62]}}, "run_times": ["r²SCAN relaxation in VASP, 2 runs (82 to 164 atoms): 399 to 409 s each on 32 vCPUs (AMD EPYC).", "single point in VASP (r²SCAN), 9 runs (81 to 163 atoms): 43 to 605 s each on 32 vCPUs (AMD EPYC, Intel Xeon).", "single points of a free atom or molecule in VASP, in several spin states (r²SCAN) (1 atoms): 45 s on 16 vCPUs (AMD EPYC).", "a leg of a r²SCAN trajectory in VASP, 13 runs (82 to 164 atoms): 1,188 to 6,404 s each on 32 vCPUs (AMD EPYC, Intel Xeon).", "single points in VASP (r²SCAN, r²SCAN+rVV10, PBEsol, RPBE), 2 runs (81 to 82 atoms): 122 to 283 s each on 32 vCPUs (AMD EPYC, Intel Xeon).", "single points of a free atom or molecule in VASP, in several spin states (r²SCAN, r²SCAN+rVV10, PBEsol, RPBE) (1 atoms): 59 s on 16 vCPUs (AMD EPYC).", "r²SCAN single point in VASP, with Bader's charges by critic2 (82 atoms): 100 s on 32 vCPUs (AMD EPYC).", "single points in VASP (r²SCAN, HSE06), 2 runs (81 to 82 atoms): 764 to 948 s each on 32 vCPUs (AMD EPYC).", "single points of a free atom or molecule in VASP, in several spin states (r²SCAN, HSE06) (1 atoms): 47 s on 16 vCPUs (AMD EPYC)."]}